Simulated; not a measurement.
{"formula": "BaLaBiCuO5", "space_group": "P4mm", "property": "relaxed structure and formation energy", "method": {"name": "r²SCAN+U (U = 3 eV on Cu)", "program": "dft", "known_error": "On oxides, oxysalts and halides of mono- and divalent Cu in our tests, each left out of the fit of its elements' energies, it missed measured formation enthalpies by 0.02 eV per atom on average. Its competing phases and elements may have used any of our builds. Put on one zero, their energies agreed within 0.13 meV per atom in nine of ten, but about one magnetic run in fifty ended in another state."}, "notes": ["A learned potential took the relaxation's first steps, and DFT finished it. No distortion of lower symmetry was looked for, except any that an order of spins or orbitals brings, so the crystal may be unstable against one.", "The values with spin–orbit coupling rest on a further run, with no atom moved and the spins started along c. All the others leave it out. In our tests on four compounds of Pb, formation energies lay 0.12 eV per atom below measured enthalpies on average without the coupling, and 0.03 below with it.", "The hull is built from a list of measured and predicted phases of these elements, in the same method. Most of those were relaxed by a learned potential and then loosely by DFT, which in a few left the potential's cell as it was.", "The energies of the metals with a U, and of O₂, F₂ and Cl₂, each have a shift that is fitted to measured formation enthalpies.", "A label such as O1 counts that element's sites, in the structure's order.", "Our list of phases has no other structure of this formula, so none was compared.", "Its gap is called direct or indirect in the zone of the magnetic cell, which is twice as large as the crystal's primitive cell and folds its bands.", "In our tests on ten oxides and oxychlorides of divalent Cu, the gap in r²SCAN with a U missed measured ones by 0.4 eV on average, and was from 1.0 too narrow to 0.4 too wide.", "r²SCAN+U can choose the wrong magnetic order, or give one to a crystal that really has none.", "Where Cu is beyond divalent, the gap and the moments can be false: r²SCAN with a U gave both to LaCuO₃, whose films are paramagnetic metals (Wang et al., arXiv:2504.07369, 2025)."], "caution": "Some of these results are doubtful; see the notes after them.", "structure": {"cell": {"a": 4.001, "c": 9.112}, "sites": [["Ba", "1a", 0, 0, 0], ["La", "1a", 0, 0, 0.3963], ["Bi", "1b", 0.5, 0.5, 0.673], ["Cu", "1b", 0.5, 0.5, 0.1936], ["O", "1b", 0.5, 0.5, 0.9348], ["O", "2c", 0.5, 0, 0.2195], ["O", "2c", 0.5, 0, 0.5579]], "relaxed_in": "r²SCAN+U (U = 3 eV on Cu)", "before_relaxation": {"source": "a calculated one from the Alexandria database", "space_group": "P4mm", "cell": {"a": 4.04, "c": 9.216}, "sites": [["Ba", "1a", 0, 0, 0], ["La", "1a", 0, 0, 0.396], ["Bi", "1b", 0.5, 0.5, 0.6684], ["Cu", "1b", 0.5, 0.5, 0.2006], ["O", "1b", 0.5, 0.5, 0.9218], ["O", "2c", 0.5, 0, 0.2186], ["O", "2c", 0.5, 0, 0.5534]]}}, "values": {"formation_energy_eV_per_atom": -2.243, "energy_above_hull_meV_per_atom": 83, "band_gap_eV": 0.4, "gap_is_direct": true, "least_direct_gap_eV": 0.4, "density_g_per_cm3": 7.16, "volume_Å3_per_atom": 16.2, "magnetic_order": "antiferromagnetic", "kind_of_order_is_decided_in_this_method": true, "net_moment_μB_per_formula_unit": 0.0, "formation_energy_with_spin_orbit_eV_per_atom": -2.193, "band_gap_with_spin_orbit_eV": 0.38, "dimensions_of_bonding": 3, "is_polar": true, "nearest_neighbours_Å": {"Cu–O": 2.01, "Bi–O": 2.26, "La–O": 2.48, "Ba–O": 2.83}, "neighbours": {"Ba": "8 O (4 at 2.83 and 4 at 2.89 Å)", "La": "8 O (4 at 2.48 and 4 at 2.57 Å) [LaO₈ cube]", "Bi": "5 O (4 at 2.26 and 1 at 2.39 Å) [distorted BiO₅ square pyramid]", "Cu": "5 O (4 at 2.01 and 1 at 2.36 Å) [CuO₅ square pyramid]", "O1": "1 Cu at 2.36 Å, 1 Bi at 2.39 Å (Cu–O–Bi 180°) and 4 Ba at 2.89 Å", "O2": "2 Cu at 2.01 Å (167° apart), 2 La at 2.57 Å and 2 Ba at 2.83 Å", "O3": "2 Bi at 2.26 Å and 2 La at 2.48 Å"}, "shortest_distances_of_other_pairs_Å": {"Ba–Cu": 3.33, "La–Cu": 3.38, "Ba–La": 3.61, "La–Bi": 3.79}, "lowest_mixture_of_other_formulas": [{"formula": "Ba2LaCu3O6", "space_group": "P4/mmm", "share_of_atoms": 0.444, "formation_energy_eV_per_atom": -2.163, "structure_is_from": "the Materials Project"}, {"formula": "La3Bi5O12", "space_group": "I-43m", "share_of_atoms": 0.37, "formation_energy_eV_per_atom": -2.34, "structure_is_by_analogy": true}, {"formula": "Ba2LaBiO6", "space_group": "C2/m", "share_of_atoms": 0.185, "formation_energy_eV_per_atom": -2.688, "structure_is_from": "the Materials Project"}], "energy_above_that_mixture_meV_per_atom": 83}, "notes_on_the_results": {"notes": ["Through its 8 O, Ba shares faces with 4 Ba, 1 La and 4 Cu, and corners with 4 Ba, 4 La and 4 Bi. Through its 8 O, La shares a face with 1 Ba, edges with 4 La, 4 Bi and 4 Cu, and corners with 4 Ba. Through its 5 O, Bi shares edges with 4 La, and corners with 4 Ba, 4 Bi (Bi–O–Bi 125°) and 1 Cu. Through its 5 O, Cu shares faces with 4 Ba, edges with 4 La, and corners with 1 Bi and 4 Cu (Cu–O–Cu 167°).", "The formation energy is relative to bcc Ba, double hcp La, rhombohedral Bi, Cu's fitted energy and O₂'s fitted energy.", "Occupations of the d shells' natural orbitals, out of 1 for each spin, with U = 3 eV on Cu: Cu, majority 1.00 × 3, 0.98 × 2 and minority 1.00 × 3, 0.98, 0.43.", "The electrons with a U may settle in several states, and this is the lowest that a search found in this cell.", "Spin–orbit coupling changes the gap by at most a third, and on average narrows the direct gaps by under a third of the least one, so the bands are taken not to be inverted by it."]}, "run_times": {"relaxation_and_ground_state": ["The learned potential PET-MAD, first guess at the structure, which DFT may not use (9 atoms): 15 s on 4 vCPUs (AMD EPYC).", "r²SCAN+U single point, 13 runs: from 12 s (9 atoms, 128 k-points, light settings) to 76 s (9 atoms, 576 k-points, spin-polarised) on 4 vCPUs (Intel Xeon), summing to 6.7 min.", "r²SCAN+U single point (18 atoms, 147 k-points, spin-polarised): 22 s on 16 vCPUs (Intel Xeon).", "r²SCAN+U search for the lowest filling of the orbitals, 2 runs (spin-polarised, light settings): 15 s (18 atoms, 9 k-points) and 66 s (9 atoms, 16 k-points) on 4 vCPUs (Intel Xeon).", "r²SCAN+U relaxation, 2 runs (spin-polarised): 14 s (9 atoms, 256 k-points, 7 steps) and 16 s (18 atoms, 75 k-points, 8 steps) on 16 vCPUs.", "r²SCAN+U single point with band energies, 2 runs (18 atoms, 147 k-points, spin-polarised): 14 s (bands at 15 k-points) and 54 s (bands at 60 k-points) on 16 vCPUs.", "r²SCAN+U single point with band energies (18 atoms, 36 k-points, bands at 11 k-points, spin-polarised): 41 s on 4 vCPUs (Intel Xeon).", "r²SCAN+U+SOC single point with band energies, 2 runs (18 atoms, 36 k-points): 35 s (with a search for the band edges over many further k-points) and 47 s (bands at 11 k-points) on 16 vCPUs (Intel Xeon).", "Together these used 90 vCPU-minutes."]}}